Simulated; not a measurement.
{"series": "Loss of PF3 from Ni(PF3)ₙ as a neutral molecule, in the gas", "what_changes": "the number of ligands, n", "about": "These values are gathered from the members' own records, and the series may have further members that aren't given here. A pair of members is compared in the methods that have both. The methods disagree on it if two put it in opposite orders, each by more than any stated margin, and it's otherwise too close to tell if one is within that margin. Signs are counted likewise. A percentage is null where the mean size is within the margin. Agreement between methods doesn't show that they're right.", "quantities": [{"quantity": "the reaction's enthalpy at 298 K, in kJ/mol", "methods_and_checks": ["Single points, in Gaussian bases, on PBE0-D3(BJ) structures, with shared vibrational and spin–orbit terms. CCSD(T) is in a triple-zeta basis, with MP2's correction to quadruple zeta. A member may never have been made. The check that follows covers only the members that are marked as within it. On 25 measured binding enthalpies of neutral ligands (mostly CO on transition metals, and amines and ethers on group 13), ωB97M-V is off by a mean of 13 kJ/mol (12%), and misses the marks that were set beforehand."], "members": [{"member": "Ni(PF3)4", "note": "It's within the check. ", "ωB97M-V": 139.8, "PBE0-D3(BJ)": 151.9, "r²SCAN-D4": 174.3, "ωB97M(2)": 187.9, "CCSD(T)": 159.0}, {"member": "Ni(PF3)3", "note": "It's within the check.", "ωB97M-V": 139.3, "PBE0-D3(BJ)": 152.1, "r²SCAN-D4": 168.8, "ωB97M(2)": 167.5, "CCSD(T)": 153.6}, {"member": "Ni(PF3)2", "note": "It's within the check.", "ωB97M-V": 146.0, "PBE0-D3(BJ)": 160.6, "r²SCAN-D4": 185.2, "ωB97M(2)": 178.0, "CCSD(T)": 152.9}], "agreement": {"margin": 4.0, "all methods": {"on_each_member's_sign": {"agree": 3, "disagree": 0}, "on_each_pair's_order": {"agree": 0, "disagree": 1, "too_close_to_tell": 2}}, "PBE0-D3(BJ) against ωB97M-V": {"on_each_member's_sign": {"agree": 3, "disagree": 0}, "on_each_pair's_order": {"agree": 2, "disagree": 0, "too_close_to_tell": 1}, "mean_difference": 13.2, "mean_absolute_difference_as_percent_of_the_mean_size": 9.3, "mean_absolute_difference_in_changes_between_members_as_percent_of_their_mean_size": 37.3}, "r²SCAN-D4 against ωB97M-V": {"on_each_member's_sign": {"agree": 3, "disagree": 0}, "on_each_pair's_order": {"agree": 2, "disagree": 0, "too_close_to_tell": 1}, "mean_difference": 34.4, "mean_absolute_difference_as_percent_of_the_mean_size": 24.3, "mean_absolute_difference_in_changes_between_members_as_percent_of_their_mean_size": 144.8}, "ωB97M(2) against ωB97M-V": {"on_each_member's_sign": {"agree": 3, "disagree": 0}, "on_each_pair's_order": {"agree": 1, "disagree": 1, "too_close_to_tell": 1}, "mean_difference": 36.1, "mean_absolute_difference_as_percent_of_the_mean_size": 25.5, "mean_absolute_difference_in_changes_between_members_as_percent_of_their_mean_size": 297.0}, "CCSD(T) against ωB97M-V": {"on_each_member's_sign": {"agree": 3, "disagree": 0}, "on_each_pair's_order": {"agree": 0, "disagree": 1, "too_close_to_tell": 2}, "mean_difference": 13.5, "mean_absolute_difference_as_percent_of_the_mean_size": 9.5, "mean_absolute_difference_in_changes_between_members_as_percent_of_their_mean_size": 183.6}}}, {"quantity": "the length of the bond that breaks, in Å", "methods_and_checks": ["Relaxed in PBE0-D3(BJ), in the DFT code. On 33 measured gas-phase bond lengths, PBE0-D3(BJ) is off by a mean of 0.009 Å (0.5%), and passes the marks that were set beforehand."], "members": [{"member": "Ni(PF3)4", "PBE0-D3(BJ)": 2.074}, {"member": "Ni(PF3)3", "PBE0-D3(BJ)": 2.073}, {"member": "Ni(PF3)2", "PBE0-D3(BJ)": 2.036}]}]}